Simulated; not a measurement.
{"step": "SiI2* → SiI* + I*", "face": "Mo₃Si(110)", "about": "Part of a network of reactions for the thermal atomic layer deposition of Mo3Si on itself. The slab was cut from the crystal at rev-vdW-DF2's lattice (a = 4.891 Å), and is 6.7 Å thick, with its lowest 44% of atoms held and Si outermost. In rev-vdW-DF2 it had the lowest surface energy of 15 endings of 5 low-index faces that aren't polar, each in its smallest cell, at chemical potentials midway between those of the film's equilibria with its two neighbouring solids. In rev-vdW-DF2's tests of this slab with Cl, CO and an adatom, a finer k-mesh than the energies' moved an energy of adsorption by up to 0.008 eV (0.5%), a wider cell (where the site was the same) by 0.005 eV (0.3%), and more held layers by 0.05 eV (3.1%), where the percentages are of those energies' mean size.", "method": "Plane-wave PAW DFT in our DFT code. rev-vdW-DF2 made the structures and vibrations, from starts that learned potentials proposed, and r²SCAN+rVV10, optB88-vdW and RPBE are single points on those structures. optB88-vdW is close kin to rev-vdW-DF2, so their agreement shows little, and RPBE has no dispersion, so it binds large fragments too weakly. A star marks what is adsorbed. Each fragment is alone in its cell on a clean face, where a film that grows is crowded and rough. Energies are electronic, with no zero-point energy unless they say so. The slab is Mo48Si24, with its lowest 32 atoms held, in a cell of 1.35 nm² by 22.5 Å, with a dipole correction. Its k-mesh is 2×2 shifted for structures and 3×3 shifted for energies, which are extrapolated from a Gaussian smearing of 0.2 eV. Each energy had a search for lower electronic states. rev-vdW-DF2's also tested for a magnet, and the other methods have spin only where it found one. Wavenumbers are with the slab held still, so by the reduced mass the stretch of a bond to one of its atoms is too low, by up to about half where that atom is much the lighter. Reactants and products are each at their lowest found, and apart, from runs that aren't among those timed here. Free molecules and solids were relaxed in rev-vdW-DF2 too, in cells and meshes of their own, and each method has one cutoff for them and the slab. Atoms count as bonded within 1.22 times the sum of their covalent radii plus 0.1 Å, and hollows of different stacking aren't told apart.", "search": "The learned potential PET-MAD began 18 scans and 40 guesses with the bonds half made, and refined the lowest, which it also tried at 24 other places. Another learned potential climbed from 32 copies of the lowest tops. DFT tried 3 of the lowest paths, and a lower one may exist. Moves between sites and conformers are taken to be faster than the step. One calculator jumped between all these structures, which is the likely cause of any warning on its trajectory's energy.", "known_errors": ["Against 15 barriers of small molecules on Ru, Rh, Ir and NiAl, derived from measurements (three are those of functionals that match molecular beams, one of them RPBE), the mean absolute error was 0.41 eV (46% of the mean size) in rev-vdW-DF2, 0.50 (55%) in r²SCAN+rVV10, 0.35 (39%) in optB88-vdW and 0.16 (18%) in RPBE. On average rev-vdW-DF2 put the 7 from the gas 0.56 eV (77%) too low, the 5 splittings on the surface 0.29 eV (31%) too low and the 3 recombinations 0.28 eV (22%) too high. In rev-vdW-DF2, 29 differences between them of over 0.2 eV (0.87 on average) were 58% off, and 86% had the right sign. So rev-vdW-DF2 missed our pass mark (0.2 eV and 25%, with differences under 50% off and 85% right in sign). RPBE met it. Trends between faces are barely tested. No measured case had a halogen, a precursor or a large ligand, or was on Mo or a silicide.", "A random 162 steps were searched again on PET-MAD alone, about three times as hard and from another seed. In rev-vdW-DF2 its top was over 0.1 eV lower (about 14% of a typical barrier) in 24, and that much higher in 11. Only 10 of the lower ones were converged saddles that lead to the products, and those were at most 0.5 eV lower.", "As a test of the program alone, VASP made r²SCAN+rVV10 single points on the same structures for 1099 steps of smaller fragments without spin. Its barriers differed from our DFT code's by a mean 0.004 eV (0.6% of their mean size), and by at most 0.03."], "outcome": "On the lowest proposed path DFT found no saddle, and its products relaxed straight back to the reactants. The path may rise further, so the barrier is a lower bound for it. The top is no stationary point: DFT relaxed it with its reacting coordinates held where PET-MAD's path was highest, and with springs on any other bond within the adsorbate that was about to part.", "top_above_the_reactants_eV": {"rev-vdW-DF2": 0.02, "r²SCAN+rVV10": 0.03, "optB88-vdW": 0.02, "RPBE": 0.04, "range": "0.02 eV, of values near zero (0.01 eV without RPBE)"}, "top_above_the_free_molecule_eV": {"rev-vdW-DF2": -2.95, "r²SCAN+rVV10": -3.04, "optB88-vdW": -2.88, "RPBE": -1.78, "range": "1.26 eV, 47% of their mean size (0.16 eV without RPBE)", "signs": "agree"}, "reaction_energy_eV": {"rev-vdW-DF2": 0.02, "r²SCAN+rVV10": -0.19, "optB88-vdW": 0.04, "RPBE": -0.31, "range": "0.35 eV, 250% of their mean size (0.23 eV without RPBE)", "signs": "differ"}, "rates": {"about": "By transition-state theory, at kT/h over the highest in free energy of the top and the two sides, with no tunnelling, diffusion or count of equivalent paths. Where two fragments meet, a constant is per site, and is to be multiplied by both coverages. The adsorbate's atoms vibrate harmonically on a rigid slab, with imaginary modes and those under 50 cm⁻¹ raised to that, which understates the entropy of what is loosely bound.", "°C": [200, 300, 400], "forward": {"rev-vdW-DF2_zero_point_change_to_the_top_eV": 0.0, "rev-vdW-DF2_prefactor_over_the_top_at_300_°C_per_s": "1.5e+12", "log10_rate_constant_per_s": {"rev-vdW-DF2": [12.0, 12.0, 12.1], "r²SCAN+rVV10": [11.9, 11.9, 12.0], "optB88-vdW": [12.0, 12.1, 12.1], "RPBE": [11.8, 11.9, 12.0], "range": [0.2, 0.2, 0.1], "range_without_RPBE": [0.1, 0.2, 0.1]}}, "backward": {"rev-vdW-DF2_zero_point_change_to_the_top_eV": -0.02, "rev-vdW-DF2_prefactor_over_the_top_at_300_°C_per_s": "2.5e+12", "log10_rate_constant_per_s": {"rev-vdW-DF2": [12.6, 12.6, 12.6], "r²SCAN+rVV10": [10.1, 10.6, 10.8], "optB88-vdW": [12.8, 12.7, 12.7], "RPBE": [8.9, 9.5, 9.9], "range": [3.9, 3.2, 2.8], "range_without_RPBE": [2.7, 2.1, 1.9]}}, "from_the_gas": {"about": "Of an ideal gas that is trapped at every collision, and then either leaves or takes this step, on 15 sites a nm².", "collisions_per_site_and_s_at_10_Pa": [4800.0, 4400.0, 4000.0], "log10_chance_per_collision": {"rev-vdW-DF2": [0.0, 0.0, 0.0], "r²SCAN+rVV10": [0.0, 0.0, 0.0], "optB88-vdW": [0.0, 0.0, 0.0], "RPBE": [0.0, 0.0, 0.0], "range": [0.0, 0.0, 0.0], "range_without_RPBE": [0.0, 0.0, 0.0]}}}, "in_rev-vdW-DF2": {"apart": {"SiI2*": "I to 1 Mo (×2); Si to 1 Mo and 1 Si", "I*": "I to 1 Mo and 1 Si", "SiI*": "Si to 2 Mo and 2 Si"}, "along_the_path": {"before": {"eV_against_the_top_on_the_structures_mesh": -0.02, "parting_Si2–I3_Å": 2.85, "bonded": "I to 1 Mo (×2); Si to 1 Mo and 1 Si"}, "top": {"eV_against_the_top_on_the_structures_mesh": 0.0, "parting_Si2–I3_Å": 3.11, "bonded": "I to 1 Mo (×2); Si to 1 Mo and 1 Si"}}, "at_the_top": {"bonds_to_the_slab_Å": {"I1–Mo(s)": [2.88], "Si2–Si(s)": [2.33], "Si2–Mo(s)": [2.55], "I3–Mo(s)": [2.85]}, "own_bonds_Å": {"I1–Si2": 2.81, "Si2–I3": 3.11}, "bader_charge_e": -0.45, "bader_charges_e": {"I1": -0.34, "Si2": 0.24, "I3": -0.35}, "work_function_eV": {"clean": 4.7, "with_it": 4.93}, "d_band_centre_of_the_bonded_atoms_when_clean_eV": -0.28, "largest_move_of_a_slab_atom_Å": 0.15, "wavenumbers_cm-1": "27 43 45 53 92 108 129 211 292", "structure_Å": "I1 0.00 0.00 2.38; Si2 1.51 -2.27 1.70; I3 4.47 -2.95 2.31; Mo(s) 0.07 -0.28 -0.49; Mo(s) 0.88 -3.37 -0.52; Si(s) 2.54 -1.07 -0.01; Mo(s) 4.09 -3.10 -0.51"}}, "notes": ["No barrier was sought between the gas and its adsorbed state."], "run_times": ["a search for a fragment's poses with the learned potential PET-MAD (75 atoms): 483 s on 16 vCPUs (AMD EPYC).", "a search for a step's saddles with the learned potential PET-MAD (75 atoms): 789 s on 16 vCPUs (AMD EPYC).", "rev-vdW-DF2 search for a saddle and its ends in our DFT code, with the learned potential PET-MAD choosing the steps, 2 runs (75 atoms): 432 to 2,416 s each on 16 vCPUs (AMD EPYC).", "rev-vdW-DF2 relaxation of a slab in our DFT code (72 atoms): 31 s on 16 vCPUs (AMD EPYC).", "rev-vdW-DF2 single point on a slab in our DFT code, with a search for lower electronic states, 3 runs (72 to 75 atoms): 19 to 495 s each on 16 vCPUs (AMD EPYC).", "r²SCAN+rVV10 single point on a slab in our DFT code, with a search for lower electronic states, 2 runs (72 to 75 atoms): 95 to 299 s each on 16 vCPUs (AMD EPYC).", "optB88-vdW single point on a slab in our DFT code, with a search for lower electronic states, 2 runs (72 to 75 atoms): 30 to 65 s each on 16 vCPUs (AMD EPYC, Intel Xeon).", "RPBE single point on a slab in our DFT code, with a search for lower electronic states, 2 runs (72 to 75 atoms): 39 to 50 s each on 16 vCPUs (AMD EPYC, Intel Xeon).", "searches for saddles and their ends with a learned potential, and not DFT (75 atoms): 25 s on one shared H100.", "rev-vdW-DF2 force constants of an adsorbate by finite differences in our DFT code (75 atoms): 279 s on 16 vCPUs (AMD EPYC)."]}